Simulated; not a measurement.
{"formula": "Rb8Fe2O7", "space_group": "P2_1/c", "property": "band gap and magnetic moments under pressure", "method": {"name": "r²SCAN+U (U = 2.5 eV on Fe), from cells of slightly less and more volume with the shape and atoms relaxed, at 0 K", "program": "dft", "known_error": "In our tests of r²SCAN on nine mostly stiff crystals without moments, the gap's dE/d ln V was on average 1.0 eV from the measured one and its dE/dP 7 meV per GPa, though a soft crystal's error per GPa can be many times that, and those tests say nothing of a magnet's slopes."}, "notes": ["The remaining notes are on the crystal's structure and ground state.", "In our tests on oxides, the gap in r²SCAN with a U missed measured ones by 0.5 eV on average, and was about as often too wide as too narrow.", "r²SCAN+U can choose the wrong magnetic order, or give one to a crystal that really has none."], "values": {"gap_slope_with_pressure_meV_per_GPa": 93.7, "gap_slope_with_log_volume_eV": -3.4, "least_direct_gap_slope_with_log_volume_eV": -3.44, "log_moment_slope_with_log_volume": 0.04, "hydrostatic_bulk_modulus_GPa": 36.3}, "structure": {"cell": {"a": 6.975, "b": 17.394, "c": 6.916, "beta": 118.98}, "sites": [["Rb", "4e", 0.2188, 0.1904, 0.4533], ["Rb", "4e", 0.2293, 0.5046, 0.9601], ["Rb", "4e", 0.235, 0.7109, 0.9507], ["Rb", "4e", 0.3623, 0.0806, 0.0051], ["Fe", "4e", 0.142, 0.5965, 0.5012], ["O", "2a", 0, 0, 0], ["O", "4e", 0.0425, 0.1763, 0.9956], ["O", "4e", 0.1651, 0.6042, 0.2398], ["O", "4e", 0.4197, 0.5997, 0.7586]], "relaxed_in": "r²SCAN+U (U = 2.5 eV on Fe)", "starting_structure": "a calculated one from the Materials Project"}, "ground_state": {"method": "r²SCAN+U", "program": "dft", "energy_above_hull_meV_per_atom": 0, "band_gap_eV": 2.05, "magnetic_order": "antiferromagnetic"}, "notes_on_the_results": {"notes": ["With 2% less and more volume (steps of 0.02 in ln V), and the shape and atoms relaxed, in the same magnetic order, the pressure changes by +0.76 and −0.69 GPa, which is a bulk modulus of 36.3 GPa. Each 1% of volume changes a by 0.29%, b by 0.29% and c by 0.43%, and the angles too.", "The r²SCAN+U gap changes by +69 meV when squeezed and by −67 meV when stretched, so dE/d ln V is −3.40 eV and dE/dP is 93.7 meV per GPa.", "The least direct gap changes by +70 meV when squeezed and by −68 meV when stretched, so its dE/d ln V is −3.44 eV and its dE/dP is 94.7 meV per GPa.", "The integral of the spin density's size, which is 0.58 μB per atom, changes by −0.08% when squeezed and by +0.07% when stretched, so d ln m/d ln V is 0.04."]}, "run_times": {"this_property": ["r²SCAN+U relaxation in a fixed cell, 7 runs (68 atoms, 36 k-points, spin-polarised): from 4.1 min (1 step) to 7.5 min (4 steps) on 16 vCPUs (AMD EPYC), summing to 43 min.", "r²SCAN+U single point with band energies, 3 runs (68 atoms, 36 k-points, spin-polarised): from 3.0 min (bands at 28 k-points) to 5.4 min (bands at 27 k-points) on 16 vCPUs, summing to 12 min.", "Together these used 15 vCPU-hours."]}}